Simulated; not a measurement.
{"formula": "C12H10Cu3N36O2", "space_group": "P-1", "property": "magnetic ground state among collinear orders", "method": {"name": "r²SCAN+rVV10", "program": "dft", "known_error": "On insulators without a U in our tests, it told rightly whether a magnet has a net moment or is an antiferromagnet in 124 of 135, missed measured ordered moments by 0.4 μB on average, and gave an order to 9 of 22 that really have none. Its competing phases and elements may have used any of our builds. Put on one zero, their energies agreed within 0.13 meV per atom in nine of ten, but about one magnetic run in fifty ended in another state."}, "notes": ["The moments are spins alone, and a site's is that within a sphere whose radius is about 0.4 of its atom's shortest bond.", "A label such as Cu1 counts that element's sites, in the structure's order.", "r²SCAN binds monovalent Cu in oxides too weakly against divalent Cu and the metal, by about 0.1 eV for each Cu atom in our test against measurement. So it makes Cu₂O unstable against CuO and Cu, though the real one is stable.", "Without a U, the gap in r²SCAN+rVV10 of a compound with moments on an open d shell can be several times too narrow."], "caution": "Some of these results are doubtful; see the notes after them.", "values": {"magnetic_order": "ferrimagnetic", "kind_of_order_is_decided_in_this_method": false, "net_moment_μB_per_formula_unit": 1.0, "magnetisation_T": 0.019, "site_moments_μB": {"Cu1": -0.68, "Cu2": 0.67, "N1": 0.05, "N6": 0.05, "N7": -0.05, "N8": 0.05, "N9": -0.05, "N18": 0.03}, "list_of_orders": [{"order": "spins opposed in all of the Cu1–Cu2 pairs at 3.70 Å, all at 5.99 Å, none at 6.54 Å and all of the Cu2–Cu2 pairs at 7.09 Å", "energy_meV_per_magnetic_atom": -7.3}, {"order": "spins opposed in all of the Cu1–Cu2 pairs at 3.70 Å, all at 5.99 Å, none at 6.54 Å and none of the Cu2–Cu2 pairs at 7.09 Å", "energy_meV_per_magnetic_atom": -7.3}, {"order": "spins opposed in all of the Cu1–Cu2 pairs at 3.70 Å, all at 5.99 Å, all at 6.54 Å and all of the Cu2–Cu2 pairs at 7.09 Å", "energy_meV_per_magnetic_atom": -7.3}, {"order": "the ground state's order (spins opposed in all of the Cu1–Cu2 pairs at 3.70 Å, all at 5.99 Å, all at 6.54 Å and none of the Cu2–Cu2 pairs at 7.09 Å)", "energy_meV_per_magnetic_atom": -7.3}, {"order": "parallel spins", "energy_meV_per_magnetic_atom": 0}]}, "structure": {"cell": {"a": 6.278, "b": 7.895, "c": 13.385, "alpha": 73, "beta": 83.78, "gamma": 75.66}, "sites": [["Cu", "1a", 0, 0, 0], ["Cu", "2i", 0.1261, 0.1296, 0.227], ["C", "2i", 0.0314, 0.3789, 0.3633], ["C", "2i", 0.2073, 0.0749, 0.4729], ["C", "2i", 0.3289, 0.7404, 0.2641], ["C", "2i", 0.34, 0.8117, 0.4304], ["C", "2i", 0.3641, 0.8232, 0.594], ["C", "2i", 0.3841, 0.8204, 0.7716], ["O", "2i", 0.1511, 0.2463, 0.9994], ["N", "2i", 0.0303, 0.3514, 0.2695], ["N", "2i", 0.0646, 0.4498, 0.6381], ["N", "2i", 0.0735, 0.4862, 0.7921], ["N", "2i", 0.1112, 0.2546, 0.4538], ["N", "2i", 0.1278, 0.3701, 0.7373], ["N", "2i", 0.1861, 0.861, 0.8172], ["N", "2i", 0.2016, 0.853, 0.1134], ["N", "2i", 0.2141, 0.8928, 0.2033], ["N", "2i", 0.2232, 0.9213, 0.8954], ["N", "2i", 0.2374, 0.9889, 0.3969], ["N", "2i", 0.2657, 0.9991, 0.5716], ["N", "2i", 0.3023, 0.686, 0.1199], ["N", "2i", 0.3844, 0.6115, 0.2143], ["N", "2i", 0.3859, 0.7046, 0.3646], ["N", "2i", 0.4066, 0.7215, 0.5269], ["N", "2i", 0.4327, 0.7396, 0.6915], ["N", "2i", 0.4311, 0.916, 0.8986], ["N", "2i", 0.4627, 0.1477, 0.1793], ["H", "2i", 0.1034, 0.3058, 0.5167], ["H", "2i", 0.1127, 0.3492, -0.0625], ["H", "2i", 0.31, 0.2074, 0.9956], ["H", "2i", 0.468, 0.5742, 0.3987], ["H", "2i", 0.4927, 0.3991, 0.2831]], "relaxed_in": "r²SCAN+rVV10", "starting_structure": "a measured one from the Crystallography Open Database"}, "ground_state": {"method": "r²SCAN+rVV10", "program": "dft", "energy_above_hull_meV_per_atom": 225}, "notes_on_the_results": {"notes": ["By their coarse meshes of k-points, the list's energies can be several meV off.", "The magnetic order is undecided, since the lowest states are too close to rank with confidence. One of them has opposed spins and no net moment, and the values are for another. Spins are opposed in all of the Cu1–Cu2 pairs at 3.69 Å.", "This is the lowest state found from 19 collinear starts. The list's distances and energies, per Cu, are from rougher runs with fewer k-points, on the structure relaxed from parallel spins. With the two compared states relaxed and with the full k-points, this state lies 7.5 meV per Cu below parallel spins. The list leaves out further states, from −5.9 up."]}}